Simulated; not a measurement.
{"formula": "LiAg2RhBr6", "space_group": "R3", "property": "spin–orbit splittings at the band edges", "method": {"name": "r²SCAN with spin–orbit coupling", "program": "dft", "known_error": "In our tests on 11 semiconductors with no atom heavier than tellurium, r²SCAN's split-off energies were typically 5% under the measured ones (in Carrier and Wei, arXiv:cond-mat/0403409), while its gaps are usually too narrow, and its spin splittings have had only one test against measurement (Sakano et al., arXiv:1205.3005)."}, "notes": ["The bands, and so the gap, were made self-consistent with spin–orbit coupling, with no atom moved.", "Coordinates of k are in the reciprocal axes of the conventional cell.", "The remaining notes are on the crystal's structure and ground state.", "r²SCAN+rVV10 puts Cu's and Ag's filled d levels too high, so such a compound's gap is typically 1 to 2 eV too narrow, and can close."], "caution": "Some of these results are doubtful; see the notes after them.", "values": {"r²SCAN_gap_without_the_coupling_eV": 1.33, "r²SCAN_gap_with_the_coupling_eV": 1.31, "valence_top_at": "near k = (0.03, 0.47, 0.97)", "conduction_bottom_at": "near k = (0.41, −0.22, 0.82)", "valence_spin_splitting_meV": 7, "valence_spin_splitting_coefficient_α_eV_Å": 0.12, "conduction_spin_splitting_meV": 20}, "structure": {"cell": {"a": 6.75, "c": 19.089}, "sites": [["Li", "3a", 0, 0, 0], ["Ag", "3a", 0, 0, 0.1575], ["Ag", "3a", 0, 0, 0.6634], ["Rh", "3a", 0, 0, 0.3417], ["Br", "9b", 0.0273, 0.3687, 0.0842], ["Br", "9b", 0.044, 0.6885, 0.9304]], "relaxed_in": "r²SCAN+rVV10", "starting_structure": "a calculated one from the Alexandria database"}, "ground_state": {"method": "r²SCAN+rVV10", "program": "dft", "energy_above_hull_meV_per_atom": 39, "magnetic_order": "none"}, "notes_on_the_results": {"notes": ["r²SCAN's gap with the coupling, 1.31 eV, is well under HSE06's with spin–orbit coupling, 2.26, which can make the spin splittings many times too large.", "Without the coupling, neither edge is a threefold level that lies clear of the other bands, so no split-off energy is given.", "Spins at the valence edge: the band's two branches lie 6.7 meV apart. The edge lies 0.031 Å⁻¹ from the zone-boundary point k = (0, 0.5, 1), where time reversal makes them meet, and 1.8 meV higher than the band there. Near that point they part by 2αk, with a linear coefficient α of 0.12 eV Å roughly along [3 −2 −1], under 0.05 roughly along [2 0 1], and next to nothing at right angles to both. The spins point towards the point or away from it, in a radial pattern, one way where k lies roughly along [3 2 1] and the other way where it lies across that. Their component along any one axis makes up at most 88% of their squared length, with each direction of k weighted by its splitting squared. The points that are equivalent to it, or nearly, have other axes, and over them all the share is 37%. Rashba's pattern makes up 10% of the spins' squared length, with the same weights.", "Spins at the conduction edge: the band's two branches lie 20 meV apart. The edge is a valley away from the k-points at which time reversal makes them meet, so it has no linear coefficient. Of such points the band comes nearest to the edge at the zone-boundary point k = (0.5, 0, 0.5), 38 meV higher, near which its branches part by 2αk, with α of 0.05 eV Å roughly along [1 1 0], under 0.05 roughly along [1 −2 −1], and next to nothing at right angles to both."]}, "run_times": {"this_property": ["r²SCAN single point, 2 runs (10 atoms): 14 s (50 k-points) and 30 s (196 k-points) on 4 vCPUs (Intel Xeon).", "r²SCAN single point with band energies, 4 runs (10 atoms, 50 k-points): from 17 s (bands at 15 k-points) to 26 s (bands at 42 k-points) on 4 vCPUs (Intel Xeon), summing to 83 s.", "r²SCAN+SOC single point with band energies (10 atoms, 50 k-points, with a search for the band edges over many further k-points): 64 s on 16 vCPUs (Intel Xeon).", "Together these used 26 vCPU-minutes."]}}